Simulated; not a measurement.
{"formula": "Mg2CrV3O8", "space_group": "R-3", "property": "lattice thermal conductivity", "of": {"temperature_K": 600}, "method": {"name": "the phonons' Boltzmann equation with three-phonon, four-phonon and isotope scattering but none by spins, and wave-like tunnelling between branches, on forces from r²SCAN+U", "program": "The DFT code, phono3py 4.13 and FourPhonon 1.3, with our own scripts for the force constants", "known_error": "In our test of r²SCAN near 300 K on 44 crystals that are bonded in three dimensions, it lay typically 13% above single crystals' measured values and 50% above polycrystals', and one in ten was off by a factor of 2. None of those was a metal or a magnet, or held hydrogen."}, "notes": ["The conductivity is a mean over directions, for the perfect lattice as it is at 0 K, whether or not that survives to this temperature.", "The force constants were fitted to the forces in 100 randomly displaced supercells, with Born charges found by perturbation theory with PBEsol+U, on the crystal as relaxed in that, with a U of 2.8 eV on Cr and 2.4 eV on V.", "The forces are those of the ferrimagnetic state that was calculated, at 0 K. Heat that the spins carry is left out, and so is their scattering of phonons. That scattering would lower the lattice's part, above all where the spins are disordered. In our test at 300 K, MnF₂, MnO and MnTe, and NiO and Fe₂O₃ with a U, came out at 0.7 to 1.4 times their measured conductivities, but Cr₂O₃ at 3.4 times.", "The strongest bonds set the cubic forces' share, which says little of a loosely held atom.", "The carriers' medians are weighted by the heat that each mode carries, and that of the free path needn't be the product of the other two. These medians follow whichever modes still carry the heat, so more scattering can raise them.", "Branches are counted from the lowest at each wavevector.", "The phonons' mesh has 729 wavevectors, and a listed mode's share of the heat is that of all its equivalent wavevectors together. The modes nearest Γ also stand for the longer waves that the mesh misses, so their shares, and those of the lowest frequencies, depend on the mesh.", "Tunnelling between branches is in the conductivity, and is left out of the shares of the heat and of the medians.", "The crystal is taken as perfectly ordered, and any mixing of its elements on one kind of site, as in a solid solution, would usually lower the conductivity, and greatly if their masses differ widely.", "An element's sites are numbered in the order in which the structure lists them.", "The heat capacity and the diffusivity too are the vibrations' alone.", "Wavevectors q are in the reciprocal axes of the conventional cell.", "The remaining notes are on the crystal's structure and ground state.", "In our tests on oxides, the gap in r²SCAN with a U missed measured ones by 0.5 eV on average, and was about as often too wide as too narrow.", "r²SCAN+U can choose the wrong magnetic order, or give one to a crystal that really has none.", "With a U, an order of the d orbitals can distort a crystal far more than it really does."], "structure": {"cell": {"a": 5.946, "c": 14.558}, "sites": [["Mg", "6c", 0, 0, 0.3745], ["Cr", "3a", 0, 0, 0], ["V", "9d", 0.5, 0, 0.5], ["O", "6c", 0, 0, 0.2388], ["O", "18f", 0.0274, 0.5053, 0.7516]], "relaxed_in": "r²SCAN+U (U = 1 eV on Cr and 1 eV on V)", "starting_structure": "a guess, made by putting other elements into another crystal's structure, and relaxing or resizing it with learned potentials"}, "values": {"conductivity_W_per_m_K": 14, "conductivity_by_axis_W_per_m_K": {"a": 14, "b": 14, "c": 15}, "isotopically_pure_conductivity_W_per_m_K": 14, "conductivity_in_100_nm_grains_W_per_m_K": 8.8, "conductivity_by_axis_within_one_100_nm_grain_W_per_m_K": {"a": 8.6, "b": 8.6, "c": 9.1}, "frequency_below_which_heat_is_carried_in_100_nm_grains_cm-1": {"50%": 114, "90%": 290}, "percent_of_heat_by_the_lowest_three_branches_in_100_nm_grains": 78, "lattice_thermal_diffusivity_mm2_per_s": 3.9, "isochoric_heat_capacity_MJ_per_m3_K": 3.58, "heat_carriers": {"median_free_path_nm": 58, "median_speed_km_per_s": 4.1, "median_lifetime_ps": 10, "percent_of_heat_capacity_that_carries_half_the_heat": 0.79}, "frequency_below_which_heat_is_carried_cm-1": {"50%": 93, "90%": 217}, "percent_of_heat_by_frequency_cm-1": {"0 to 50": 16, "50 to 100": 39, "100 to 150": 28, "150 to 200": 6, "200 to 250": 3, "250 to 300": 2, "300 to 350": 2, "over 350": 4}, "percent_of_heat_by_branch": {"1": 24, "2": 34, "3": 27, "4": 1, "5": 1, "6": 1, "7 to 42": 10}, "modes_that_carry_the_most_heat": [{"branch": 3, "at": "q = (1/9, 0, 0)", "equivalent_wavevectors": 6, "frequency_cm-1": 59, "speed_km_per_s": 8.1, "lifetime_ps": 31, "percent_of_heat": 6.0}, {"branch": 2, "at": "q = (1/9, 0, 0)", "equivalent_wavevectors": 6, "frequency_cm-1": 30, "speed_km_per_s": 4.4, "lifetime_ps": 54, "percent_of_heat": 3.0}, {"branch": 1, "at": "q = (1/9, 0, 0)", "equivalent_wavevectors": 6, "frequency_cm-1": 28, "speed_km_per_s": 4.0, "lifetime_ps": 63, "percent_of_heat": 3.0}, {"branch": 3, "at": "q = (1/9, 0, 1/3)", "equivalent_wavevectors": 6, "frequency_cm-1": 85, "speed_km_per_s": 7.8, "lifetime_ps": 18, "percent_of_heat": 2.9}, {"branch": 3, "at": "q = (0, 0, 1/3)", "equivalent_wavevectors": 2, "frequency_cm-1": 63, "speed_km_per_s": 8.1, "lifetime_ps": 30, "percent_of_heat": 2.4}, {"branch": 2, "at": "q = (1/9, 0, 1/3)", "equivalent_wavevectors": 6, "frequency_cm-1": 47, "speed_km_per_s": 4.5, "lifetime_ps": 41, "percent_of_heat": 2.3}, {"branch": 2, "at": "q = (0, 1/9, 1/3)", "equivalent_wavevectors": 6, "frequency_cm-1": 48, "speed_km_per_s": 4.5, "lifetime_ps": 40, "percent_of_heat": 2.2}, {"branch": 1, "at": "q = (0, 1/9, 1/3)", "equivalent_wavevectors": 6, "frequency_cm-1": 46, "speed_km_per_s": 4.6, "lifetime_ps": 37, "percent_of_heat": 2.1}], "heat_capacity_weighted_anharmonic_linewidth_percent_of_frequency": 1.7, "cubic_forces_at_classical_thermal_displacements_percent_of_harmonic": 22, "four_phonon_percent_of_heat_carrying_phonons_scattering": 5, "tunnelling_percent_of_conductivity": 5}, "ground_state": {"method": "r²SCAN+U", "program": "dft", "energy_above_hull_meV_per_atom": 2, "magnetic_order": "ferrimagnetic"}, "notes_on_the_results": {"notes": ["The conductivity would be 5% higher without four-phonon scattering, and unchanged in the relaxation-time approximation.", "Our own correction for the longest sound waves, which phono3py's mesh samples poorly, gives 12% of the conductivity.", "The grains' walls are taken to scatter every phonon. The conductivity in grains includes 0.64 W/(m K) of tunnelling, which was calculated again with the walls' scattering added to the modes' widths. The values by axis within one grain include tunnelling.", "Tunnelling isn't calculated again for the mean values without four-phonon scattering and with one isotope of each element, but is held at 0.65 W/(m K).", "By the fitted force constants, the lowest optical mode at Γ is 190 cm⁻¹, with 61% of its kinetic energy on V, 20% on Cr and 18% on O (14% on O2); and the lowest mode of the waves that double the cell, at q = (1/2, 0, 1/2), is 107 cm⁻¹, with 41% of its kinetic energy on V, 33% on O (27% on O2) and 20% on Cr. A mode can be low because its atoms are heavy, so these shares needn't show which atom is held most loosely.", "A separate calculation of its harmonic spectrum, by frozen waves, found no imaginary mode at its own wavevectors.", "The remaining notes are on the crystal's structure and ground state.", "The crystal's structure is within 0.1 Å of space group R-3m.", "The crystal's relaxation began in space group R-3m with 14 atoms in the primitive cell, and didn't keep that symmetry."]}, "run_times": {"this_property": ["Drawing of randomly displaced supercells: 2 s on 4 vCPUs (AMD EPYC).", "r²SCAN+U single point, 104 runs (spin-polarised): from 22 s (42 atoms, 12 k-points) to 2.2 min (70 atoms, 12 k-points) on 16 vCPUs (AMD EPYC), summing to 82 min.", "PBEsol+U single point, 4 runs (14 atoms, spin-polarised): from 7 s (50 k-points, light settings) to 11 s (4×4×4 k-mesh) on 4 vCPUs (AMD EPYC), summing to 36 s.", "PBEsol+U search for the lowest filling of the orbitals, 2 runs (14 atoms, 16 k-points, spin-polarised, light settings): 5 to 55 s each on 4 vCPUs (AMD EPYC).", "PBEsol+U relaxation (14 atoms, 4×4×4 k-mesh, spin-polarised, 7 steps): 22 s on 4 vCPUs (AMD EPYC).", "PBEsol+U relaxation (14 atoms, 7×7×7 k-mesh, spin-polarised, 2 steps): 12 s on 16 vCPUs (AMD EPYC).", "PBEsol+U single point with band energies, 3 runs (14 atoms, 7×7×7 k-mesh, spin-polarised): from 10 s (bands at 15 k-points) to 16 s (bands at 84 k-points) on 16 vCPUs (AMD EPYC), summing to 39 s.", "PBEsol+U DFPT permittivity and Born charges with their ground state (14 atoms, 162 k-points, further k-points of its own for the field's response, spin-polarised): 71 s on 16 vCPUs (AMD EPYC).", "phono3py and FourPhonon, phonon Boltzmann transport with three-phonon scattering and randomly sampled four-phonon processes, after a fit of force constants to given forces (14 atoms, 729 three-phonon q-points): 10 min on 16 vCPUs (AMD EPYC).", "Together these used 25 vCPU-hours."]}}